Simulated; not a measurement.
{"formula": "AgZnInTe3", "space_group": "Cm", "property": "point defect", "of": {"defect": "Zn on In's site"}, "method": {"name": "DD-RSH-CAM supercell at one k-point, with the atoms held where r²SCAN+rVV10 left them after a search in PBEsol, and corrected for its size", "program": "VASP 6.6.1, with our DFT code for the band gap and the permittivities, and pydefect 0.10.1 for the correction", "known_error": "This sort of defect wasn't checked systematically, but donors' levels deeper than 0.1 eV were 0.4 eV from measured ones on average, and anion vacancies' 0.2 eV."}, "notes": ["Charges from +1 to −1 were calculated, in a supercell of 48 atoms whose images lie 10.9 Å apart. There, at one mean-value k-point, away from Γ, VASP relaxed eight defect structures with PBEsol, and then, with r²SCAN+rVV10, the best at each charge that the defect held. A relaxation stops, often at its first step in the second functional, once it is predicted to gain under 4 meV more in the first or 8 meV in the second, and that gain is counted. One that runs out of steps may have up to 50 meV left. The size correction (after Kumagai and Oba) uses a static permittivity of 11.3 to 12.0 by axis.", "The remaining notes are on the crystal's structure and ground state.", "r²SCAN+rVV10 puts Cu's and Ag's filled d levels too high, so such a compound's gap is typically 0.6 to 1.1 eV too narrow, and can close.", "With spin–orbit coupling a gap in r²SCAN+rVV10 is usually too narrow, so it needn't be nearer the real one than the gap without."], "caution": "Some of these results are doubtful; see the notes after them.", "values": {"stable_charges": null, "transition_levels": null}, "structure": {"cell": {"a": 14.823, "b": 4.45, "c": 6.367, "beta": 115.52}, "sites": [["Ag", "2a", 0, 0, 0], ["Zn", "2a", 0.3389, 0, 0.3382], ["In", "2a", 0.6688, 0, 0.6552], ["Te", "2a", 0.1746, 0, 0.9364], ["Te", "2a", 0.4945, 0, 0.2489], ["Te", "2a", 0.8377, 0, 0.5656]], "relaxed_in": "r²SCAN+rVV10", "starting_structure": "a calculated one, made by putting other elements into a structure from the Materials Project or the Crystallography Open Database and relaxing it with the learned potential PET-OMat"}, "ground_state": {"method": "r²SCAN+rVV10", "program": "our DFT code", "energy_above_hull_meV_per_atom": 14, "magnetic_order": "none"}, "notes_on_the_results": {"notes": ["VASP then ran DD-RSH-CAM on three of the defect's structures and on the perfect cell, with the atoms held. Those are the states that were stable in r²SCAN or might become so, and the hybrid hasn't tested any other charge. The valence-band top is the perfect cell's highest level, moved by r²SCAN's step from its k-point to the true top, and the gap of 1.3 eV is DD-RSH-CAM's by our DFT code. These values leave out spin–orbit coupling, which narrows the ground state's gap by 0.12 eV. DD-RSH-CAM's share of exact exchange falls from 100% at short range to 11% at long range, which is the inverse of the crystal's electronic permittivity, and is half way between at 0.4 Å.", "Its levels in DD-RSH-CAM aren't settled, since not every run finished soundly.", "Counting from the valence-band top, the study from r²SCAN+rVV10's energies, in HSE06's gap of 1.0 eV, has (0/−1) shallow, about 0.029 eV from the valence-band top by a hydrogen-like model.", "These further numbers aren't settled. By DD-RSH-CAM's own states, at 0 and −1, the charge is −1 throughout the gap."]}, "run_times": {"this_property": ["Our DFT code, r²SCAN DFPT permittivity and Born charges with their ground state (6 atoms, 192 k-points, further k-points of its own for the field's response): 6 s on one H100 GPU.", "Our DFT code, RPA@r²SCAN dielectric matrix at one q-point with its ground state (6 atoms, 4 k-points, 790 empty bands, 150 eV screening cutoff): 16 s on 16 vCPUs (AMD EPYC).", "Our DFT code, DD-RSH-CAM single point (6 atoms, 72 k-points): 1.7 min on 16 vCPUs (AMD EPYC).", "Our DFT code, DD-RSH-CAM's screened stand-in single point with band energies (6 atoms, 72 k-points, bands at 1 k-point): 94 s on 16 vCPUs (AMD EPYC).", "Our DFT code, r²SCAN single point, 2 runs (6 atoms): 9 s (48 k-points) and 20 s (192 k-points) on 4 vCPUs (AMD EPYC).", "Our DFT code, r²SCAN single point with band energies (6 atoms, 135 k-points, bands at 164 k-points): 15 s on 16 vCPUs (AMD EPYC).", "Our DFT code, r²SCAN single point with band energies, 2 runs (6 atoms, 135 k-points): 21 s (bands at 16 k-points) and 30 s (bands at 4 k-points) on 4 vCPUs (AMD EPYC).", "Our DFT code, HSE06 single point with band energies (6 atoms, 72 k-points, bands at 1 k-point): 72 s on 16 vCPUs (AMD EPYC).", "Our DFT code, HSE06 single point (6 atoms, 72 k-points): 63 s on 16 vCPUs (AMD EPYC).", "Our DFT code, r²SCAN DFPT Γ-point phonons, permittivity and Born charges with their ground state (6 atoms, 192 k-points, further k-points of its own for the field's response): 1.7 min on 16 vCPUs (AMD EPYC).", "pydefect, finite-size charge corrections, 13 runs: 2 to 3 s each on 4 vCPUs (AMD EPYC), summing to 34 s.", "Its runs, timed or not, include those on the perfect crystal, and the semilocal search for the defect's structures."]}}